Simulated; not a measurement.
{"material": "amorphous Mg₂Sc₂O₅ on 4H-SiC", "family": "amorphous insulators on GaN and silicon carbide", "design": {"channel": "4H-SiC", "host": "Mg", "guest": "Sc", "share": 0.5, "nitrogen": 0}, "what": "one periodic stack of amorphous Mg₂Sc₂O₅ and 4H-SiC(0001), with two interfaces", "formula": "Mg24Sc24C120H24O72Si120", "method": "Quenched from the melt with the learned potential PET-MAD, and partly relaxed in r²SCAN with the channel's inner planes held. The barriers use this stack's line-up, HSE06 edges for the channel, and dielectric-dependent PBE0 edges for the vibrating glass. The channel is two mirrored halves, whose backs are capped with hydrogen and face each other across a gap.", "check_against_measurements": {"summary": "Barriers for holes were compared with 18 photoemission values from three groups, mostly of simple oxides on GaN. A change of insulator within one group's values was 0.63 eV off, against 1.03 eV for predicting no change, but among the metal oxides alone it was hardly better than predicting no change. Barriers for electrons failed the same check (1.6 eV off, no better than no change), and oxynitrides, the interface's own dipole and the other properties are unchecked.", "properties": {"barrier for holes": {"bar": "missed, with an error in a change of 0.63 eV, where 0.5 was allowed and predicting no change gives 1.03", "least_change_taken_as_resolved": "0.65 eV"}}, "failed": {"barrier for electrons": "an error in a change of 1.63 eV, against a bar of 0.50 and 1.60 for predicting no change"}}, "known_limit": "Against 12 measured cases on GaN and SiC, ten of this method's conduction edges were within about 0.8 eV, as often high as low. MgO's was about 3 eV too low, and that of an oxide of Al and Ti 1.5 eV too high. So a change in the barrier for electrons between insulators was no better than predicting none.", "caveats": ["By our own rule, a cell is partly crystallised if its cations' strongest Bragg peak is over half a perfect crystal's. Glassy ones have 0.15 to 0.4 of it, and some lie between.", "The hybrid's gaps of these glasses can miss those of real films by about 2 eV either way. Silica's is 9.9 eV against a measured 8.9 (Afanas'ev and Stesmans, 2000), and MgO's barriers on GaN are 2.3 eV for holes and 0.1 for electrons, against a measured 1.2 and 2.8 (Supardan and colleagues, 2019)."], "quench_ps": 13.8, "partly_crystallised": false, "strongest_bragg_peak_of_the_cations": 0.306, "barriers_ev": {"electrons": 0.242, "holes": 2.389}, "r2scan_gap_at_one_k_point_ev": 2.437, "largest_force_left_ev_angstrom": 0.087, "structure_from_learned_potential": {"lattice_angstrom": [[9.228, 5.328, 0.0], [-9.228, 5.328, 0.0], [0.0, 0.0, 46.35]], "sites_fractional": [["Si", 0.0047, 0.5034, 0.5929], ["Si", 0.1679, 0.8315, 0.5914], ["Si", 0.0035, 0.0049, 0.5906], ["Si", 0.1693, 0.3364, 0.5896], ["Si", 0.3347, 0.6675, 0.5924], ["Si", 0.3344, 0.1695, 0.5903], ["Si", 0.5005, 0.5013, 0.5922], ["Si", 0.6692, 0.8376, 0.5923], ["Si", 0.5019, 0.003, 0.5915], ["Si", 0.6669, 0.3404, 0.5911], ["Si", 0.8348, 0.6708, 0.5923], ["Si", 0.8355, 0.172, 0.5919], ["C", 0.1692, 0.6672, 0.5777], ["C", 0.3346, 0.0012, 0.5781], ["C", 0.1683, 0.1693, 0.5766], ["C", 0.3364, 0.5033, 0.5777], ["C", 0.5014, 0.8355, 0.5786], ["C", 0.5005, 0.3364, 0.5773], ["C", 0.6675, 0.6692, 0.5787], ["C", 0.835, 0.004, 0.5783], ["C", 0.6682, 0.1715, 0.5785], ["C", 0.8369, 0.5046, 0.5788], ["C", 0.0013, 0.8357, 0.578], ["C", 0.0009, 0.336, 0.5779], ["Si", 0.1671, 0.6665, 0.5371], ["Si", 0.3335, 0.9999, 0.5371], ["Si", 0.1668, 0.1669, 0.5364], ["Si", 0.3342, 0.5009, 0.537], ["Si", 0.5, 0.8334, 0.5374], ["Si", 0.5, 0.3341, 0.5368], ["Si", 0.6667, 0.6671, 0.5375], ["Si", 0.8334, 0.0007, 0.5372], ["Si", 0.6669, 0.1675, 0.5372], ["Si", 0.8343, 0.5011, 0.5375], ["Si", 0.9999, 0.8334, 0.5372], ["Si", 0.9998, 0.334, 0.5371], ["C", 0.1667, 0.5, 0.5235], ["C", 0.3333, 0.8333, 0.5235], ["C", 0.1667, 1.0, 0.5235], ["C", 0.3333, 0.3333, 0.5235], ["C", 0.5, 0.6667, 0.5235], ["C", 0.5, 0.1667, 0.5235], ["C", 0.6667, 0.5, 0.5235], ["C", 0.8333, 0.8333, 0.5235], ["C", 0.6667, 1.0, 0.5235], ["C", 0.8333, 0.3333, 0.5235], ["C", 0.0, 0.6667, 0.5235], ["C", 0.0, 0.1667, 0.5235], ["Si", 0.1667, 0.5, 0.4826], ["Si", 0.3333, 0.8333, 0.4826], ["Si", 0.1667, 1.0, 0.4826], ["Si", 0.3333, 0.3333, 0.4826], ["Si", 0.5, 0.6667, 0.4826], ["Si", 0.5, 0.1667, 0.4826], ["Si", 0.6667, 0.5, 0.4826], ["Si", 0.8333, 0.8333, 0.4826], ["Si", 0.6667, 1.0, 0.4826], ["Si", 0.8333, 0.3333, 0.4826], ["Si", 0.0, 0.6667, 0.4826], ["Si", 0.0, 0.1667, 0.4826], ["C", 0.1667, 0.6667, 0.469], ["C", 0.3333, 0.0, 0.469], ["C", 0.1667, 0.1667, 0.469], ["C", 0.3333, 0.5, 0.469], ["C", 0.5, 0.8333, 0.469], ["C", 0.5, 0.3333, 0.469], ["C", 0.6667, 0.6667, 0.469], ["C", 0.8333, 0.0, 0.469], ["C", 0.6667, 0.1667, 0.469], ["C", 0.8333, 0.5, 0.469], ["C", 0.0, 0.8333, 0.469], ["C", 0.0, 0.3333, 0.469], ["Si", 0.1667, 0.6667, 0.4283], ["Si", 0.3333, 0.0, 0.4283], ["Si", 0.1667, 0.1667, 0.4283], ["Si", 0.3333, 0.5, 0.4283], ["Si", 0.5, 0.8333, 0.4283], ["Si", 0.5, 0.3333, 0.4283], ["Si", 0.6667, 0.6667, 0.4283], ["Si", 0.8333, 0.0, 0.4283], ["Si", 0.6667, 0.1667, 0.4283], ["Si", 0.8333, 0.5, 0.4283], ["Si", 0.0, 0.8333, 0.4283], ["Si", 0.0, 0.3333, 0.4283], ["C", 1.0, 0.5, 0.4148], ["C", 0.1667, 0.8333, 0.4148], ["C", 0.0, 0.0, 0.4148], ["C", 0.1667, 0.3333, 0.4148], ["C", 0.3333, 0.6667, 0.4148], ["C", 0.3333, 0.1667, 0.4148], ["C", 0.5, 0.5, 0.4148], ["C", 0.6667, 0.8333, 0.4148], ["C", 0.5, 1.0, 0.4148], ["C", 0.6667, 0.3333, 0.4148], ["C", 0.8333, 0.6667, 0.4148], ["C", 0.8333, 0.1667, 0.4148], ["Si", 1.0, 0.5, 0.374], ["Si", 0.1667, 0.8333, 0.374], ["Si", 0.0, 0.0, 0.374], ["Si", 0.1667, 0.3333, 0.374], ["Si", 0.3333, 0.6667, 0.374], ["Si", 0.3333, 0.1667, 0.374], ["Si", 0.5, 0.5, 0.374], ["Si", 0.6667, 0.8333, 0.374], ["Si", 0.5, 1.0, 0.374], ["Si", 0.6667, 0.3333, 0.374], ["Si", 0.8333, 0.6667, 0.374], ["Si", 0.8333, 0.1667, 0.374], ["C", 0.1667, 0.6667, 0.3603], ["C", 0.3333, 0.0, 0.3603], ["C", 0.1667, 0.1667, 0.3603], ["C", 0.3333, 0.5, 0.3603], ["C", 0.5, 0.8333, 0.3603], ["C", 0.5, 0.3333, 0.3603], ["C", 0.6667, 0.6667, 0.3603], ["C", 0.8333, 0.0, 0.3603], ["C", 0.6667, 0.1667, 0.3603], ["C", 0.8333, 0.5, 0.3603], ["C", 0.0, 0.8333, 0.3603], ["C", 0.0, 0.3333, 0.3603], ["H", 0.1667, 0.6667, 0.3373], ["H", 0.3333, 0.0, 0.3373], ["H", 0.1667, 0.1667, 0.3373], ["H", 0.3333, 0.5, 0.3373], ["H", 0.5, 0.8333, 0.3373], ["H", 0.5, 0.3333, 0.3373], ["H", 0.6667, 0.6667, 0.3373], ["H", 0.8333, 0.0, 0.3373], ["H", 0.6667, 0.1667, 0.3373], ["H", 0.8333, 0.5, 0.3373], ["H", 0.0, 0.8333, 0.3373], ["H", 0.0, 0.3333, 0.3373], ["Si", 0.999, 0.5004, 0.9999], ["Si", 0.1672, 0.835, 0.0007], ["Si", 0.9995, 0.0023, 0.0006], ["Si", 0.1667, 0.3347, 0.9995], ["Si", 0.3325, 0.6681, 0.999], ["Si", 0.3324, 0.1692, 0.9995], ["Si", 0.4998, 0.4996, 0.9989], ["Si", 0.6656, 0.8332, 0.0011], ["Si", 0.4987, 0.9993, 0.9995], ["Si", 0.6677, 0.3347, 0.9983], ["Si", 0.8315, 0.6663, 0.0009], ["Si", 0.8312, 0.1676, 0.9995], ["C", 0.1657, 0.6672, 0.0135], ["C", 0.3332, 0.002, 0.0131], ["C", 0.1659, 0.1685, 0.0136], ["C", 0.3333, 0.5009, 0.0127], ["C", 0.4983, 0.833, 0.0137], ["C", 0.5009, 0.3338, 0.0128], ["C", 0.6653, 0.6659, 0.0137], ["C", 0.8332, 0.0023, 0.0137], ["C", 0.6657, 0.1675, 0.0128], ["C", 0.833, 0.5001, 0.0135], ["C", 0.9994, 0.8346, 0.0135], ["C", 0.999, 0.3334, 0.0129], ["Si", 0.1666, 0.6667, 0.0543], ["Si", 0.3336, 0.0007, 0.0541], ["Si", 0.1666, 0.1673, 0.0543], ["Si", 0.3334, 0.5003, 0.0538], ["Si", 0.4994, 0.8331, 0.0543], ["Si", 0.5003, 0.3334, 0.0538], ["Si", 0.666, 0.6661, 0.0544], ["Si", 0.8335, 0.0009, 0.0544], ["Si", 0.6664, 0.167, 0.0539], ["Si", 0.833, 0.4997, 0.0542], ["Si", 1.0, 0.8336, 0.0544], ["Si", 0.9998, 0.3333, 0.054], ["C", 0.1667, 0.5, 0.0678], ["C", 0.3333, 0.8333, 0.0678], ["C", 0.1667, 1.0, 0.0678], ["C", 0.3333, 0.3333, 0.0678], ["C", 0.5, 0.6667, 0.0678], ["C", 0.5, 0.1667, 0.0678], ["C", 0.6667, 0.5, 0.0678], ["C", 0.8333, 0.8333, 0.0678], ["C", 0.6667, 1.0, 0.0678], ["C", 0.8333, 0.3333, 0.0678], ["C", 0.0, 0.6667, 0.0678], ["C", 0.0, 0.1667, 0.0678], ["Si", 0.1667, 0.5, 0.1086], ["Si", 0.3333, 0.8333, 0.1086], ["Si", 0.1667, 1.0, 0.1086], ["Si", 0.3333, 0.3333, 0.1086], ["Si", 0.5, 0.6667, 0.1086], ["Si", 0.5, 0.1667, 0.1086], ["Si", 0.6667, 0.5, 0.1086], ["Si", 0.8333, 0.8333, 0.1086], ["Si", 0.6667, 1.0, 0.1086], ["Si", 0.8333, 0.3333, 0.1086], ["Si", 0.0, 0.6667, 0.1086], ["Si", 0.0, 0.1667, 0.1086], ["C", 0.1667, 0.6667, 0.1223], ["C", 0.3333, 0.0, 0.1223], ["C", 0.1667, 0.1667, 0.1223], ["C", 0.3333, 0.5, 0.1223], ["C", 0.5, 0.8333, 0.1223], ["C", 0.5, 0.3333, 0.1223], ["C", 0.6667, 0.6667, 0.1223], ["C", 0.8333, 0.0, 0.1223], ["C", 0.6667, 0.1667, 0.1223], ["C", 0.8333, 0.5, 0.1223], ["C", 0.0, 0.8333, 0.1223], ["C", 0.0, 0.3333, 0.1223], ["Si", 0.1667, 0.6667, 0.163], ["Si", 0.3333, 0.0, 0.163], ["Si", 0.1667, 0.1667, 0.163], ["Si", 0.3333, 0.5, 0.163], ["Si", 0.5, 0.8333, 0.163], ["Si", 0.5, 0.3333, 0.163], ["Si", 0.6667, 0.6667, 0.163], ["Si", 0.8333, 0.0, 0.163], ["Si", 0.6667, 0.1667, 0.163], ["Si", 0.8333, 0.5, 0.163], ["Si", 0.0, 0.8333, 0.163], ["Si", 0.0, 0.3333, 0.163], ["C", 1.0, 0.5, 0.1764], ["C", 0.1667, 0.8333, 0.1764], ["C", 0.0, 0.0, 0.1764], ["C", 0.1667, 0.3333, 0.1764], ["C", 0.3333, 0.6667, 0.1764], ["C", 0.3333, 0.1667, 0.1764], ["C", 0.5, 0.5, 0.1764], ["C", 0.6667, 0.8333, 0.1764], ["C", 0.5, 1.0, 0.1764], ["C", 0.6667, 0.3333, 0.1764], ["C", 0.8333, 0.6667, 0.1764], ["C", 0.8333, 0.1667, 0.1764], ["Si", 1.0, 0.5, 0.2173], ["Si", 0.1667, 0.8333, 0.2173], ["Si", 0.0, 0.0, 0.2173], ["Si", 0.1667, 0.3333, 0.2173], ["Si", 0.3333, 0.6667, 0.2173], ["Si", 0.3333, 0.1667, 0.2173], ["Si", 0.5, 0.5, 0.2173], ["Si", 0.6667, 0.8333, 0.2173], ["Si", 0.5, 1.0, 0.2173], ["Si", 0.6667, 0.3333, 0.2173], ["Si", 0.8333, 0.6667, 0.2173], ["Si", 0.8333, 0.1667, 0.2173], ["C", 0.1667, 0.6667, 0.2309], ["C", 0.3333, 0.0, 0.2309], ["C", 0.1667, 0.1667, 0.2309], ["C", 0.3333, 0.5, 0.2309], ["C", 0.5, 0.8333, 0.2309], ["C", 0.5, 0.3333, 0.2309], ["C", 0.6667, 0.6667, 0.2309], ["C", 0.8333, 0.0, 0.2309], ["C", 0.6667, 0.1667, 0.2309], ["C", 0.8333, 0.5, 0.2309], ["C", 0.0, 0.8333, 0.2309], ["C", 0.0, 0.3333, 0.2309], ["H", 0.1667, 0.6667, 0.254], ["H", 0.3333, 0.0, 0.254], ["H", 0.1667, 0.1667, 0.254], ["H", 0.3333, 0.5, 0.254], ["H", 0.5, 0.8333, 0.254], ["H", 0.5, 0.3333, 0.254], ["H", 0.6667, 0.6667, 0.254], ["H", 0.8333, 0.0, 0.254], ["H", 0.6667, 0.1667, 0.254], ["H", 0.8333, 0.5, 0.254], ["H", 0.0, 0.8333, 0.254], ["H", 0.0, 0.3333, 0.254], ["O", 0.1629, 0.8247, 0.6264], ["Sc", 0.1597, 0.1977, 0.7616], ["O", 0.8187, 0.998, 0.9161], ["O", 0.6812, 0.6672, 0.9142], ["O", 0.8264, 0.1663, 0.9634], ["O", 0.813, 0.241, 0.7248], ["Mg", 0.0223, 0.7239, 0.7595], ["O", 0.3123, 0.4919, 0.9093], ["O", 0.8474, 0.5122, 0.9144], ["O", 0.9984, 0.0031, 0.9646], ["Mg", 0.7925, 0.7434, 0.8781], ["O", 0.5197, 0.165, 0.742], ["Mg", 0.8705, 0.2425, 0.8661], ["O", 0.3491, 0.1599, 0.8632], ["O", 0.1799, 0.8174, 0.7894], ["Mg", 0.3098, 0.7432, 0.7126], ["Mg", 0.4978, 0.8334, 0.6472], ["O", 0.6735, 0.8452, 0.6278], ["Mg", 0.1702, 0.5076, 0.9394], ["Sc", 0.8409, 0.9139, 0.7671], ["Sc", 0.3436, 0.8339, 0.9343], ["O", 0.3238, 0.169, 0.6255], ["O", 0.4374, 0.0532, 0.8066], ["O", 0.4954, 0.8573, 0.6894], ["O", 0.9162, 0.7928, 0.783], ["O", 0.0195, 0.5113, 0.628], ["O", 0.1718, 0.3382, 0.6249], ["O", 0.9018, 0.5278, 0.7431], ["O", 0.4141, 0.7433, 0.8127], ["Mg", 0.3515, 0.1619, 0.8231], ["Sc", 0.6159, 0.8365, 0.8271], ["O", 0.1681, 0.8377, 0.9647], ["O", 0.0109, 0.015, 0.6264], ["O", 0.9926, 0.8342, 0.9166], ["Sc", 0.9948, 0.7936, 0.8243], ["Sc", 0.3466, 0.9817, 0.7625], ["Sc", 0.008, 0.6169, 0.8765], ["Mg", 0.6566, 0.9846, 0.9437], ["Mg", 0.6634, 0.4983, 0.9372], ["O", 0.8301, 0.4949, 0.6765], ["O", 0.3174, 0.1713, 0.9645], ["O", 0.1878, 0.8663, 0.7311], ["Mg", 0.7189, 0.3344, 0.7522], ["O", 0.4974, 0.9882, 0.9644], ["Sc", 0.9424, 0.4676, 0.7061], ["O", 0.3214, 0.6691, 0.9639], ["O", 0.2238, 0.1928, 0.801], ["O", 0.6913, 0.7013, 0.6797], ["Mg", 0.5888, 0.7535, 0.7075], ["Mg", 0.0081, 0.1876, 0.6474], ["O", 0.8332, 0.675, 0.6282], ["Mg", 0.6671, 0.971, 0.8853], ["Sc", 0.9985, 0.6679, 0.9394], ["Sc", 0.3032, 0.838, 0.8219], ["O", 0.6983, 0.0515, 0.8431], ["O", 0.3214, 0.2702, 0.7342], ["Mg", 0.0053, 0.6629, 0.6524], ["Mg", 0.1791, 0.514, 0.6522], ["O", 0.9092, 0.0487, 0.6777], ["O", 0.6834, 0.3453, 0.9631], ["Mg", 0.0381, 0.1327, 0.8226], ["Sc", 0.9936, 0.1661, 0.9358], ["O", 0.4426, 0.8838, 0.748], ["Mg", 0.1773, 0.9911, 0.6453], ["Sc", 0.8398, 0.8559, 0.6554], ["Sc", 0.8163, 0.3276, 0.9316], ["Sc", 0.671, 0.5227, 0.6587], ["Mg", 0.4634, 0.7322, 0.7689], ["O", 0.9424, 0.1166, 0.7852], ["O", 0.0873, 0.3197, 0.7412], ["O", 0.4926, 0.3956, 0.6821], ["Sc", 0.4814, 0.172, 0.8948], ["O", 0.1556, 0.6668, 0.9151], ["O", 0.8306, 0.6669, 0.9652], ["O", 0.4043, 0.6242, 0.7304], ["O", 0.6604, 0.3469, 0.6267], ["Sc", 0.6637, 0.1894, 0.6477], ["O", 0.6749, 0.8393, 0.9662], ["Mg", 0.1432, 0.405, 0.8821], ["O", 0.6933, 0.1793, 0.898], ["O", 0.3388, 0.6662, 0.628], ["Sc", 0.107, 0.9586, 0.7055], ["O", 0.1659, 0.336, 0.9636], ["O", 0.5041, 0.3405, 0.9145], ["O", 0.1373, 0.6059, 0.6878], ["O", 0.4967, 0.4885, 0.6277], ["O", 0.8375, 0.1814, 0.6279], ["O", 0.0135, 0.8388, 0.6723], ["O", 0.632, 0.7772, 0.8663], ["O", 0.8652, 0.6517, 0.8533], ["Sc", 0.3314, 0.3254, 0.653], ["Sc", 0.819, 0.8277, 0.9387], ["Mg", 0.5045, 0.6681, 0.9023], ["Sc", 0.4393, 0.2243, 0.7057], ["O", 0.5132, 0.8536, 0.913], ["O", 0.5135, 0.0077, 0.6273], ["O", 0.2603, 0.1112, 0.6809], ["O", 0.017, 0.0228, 0.7363], ["O", 0.7741, 0.2868, 0.7876], ["Mg", 0.1413, 0.1044, 0.8738], ["Mg", 0.2755, 0.4204, 0.7171], ["Mg", 0.9283, 0.2808, 0.7685], ["O", 0.9989, 0.4994, 0.9642], ["O", 0.1518, 0.7778, 0.8497], ["O", 0.0013, 0.3351, 0.9164], ["O", 0.0082, 0.9603, 0.8441], ["O", 0.5763, 0.1566, 0.6859], ["O", 0.1869, 0.3584, 0.6776], ["Mg", 0.6472, 0.1376, 0.8112], ["O", 0.0529, 0.2238, 0.8601], ["O", 0.0028, 0.4485, 0.8622], ["Sc", 0.1752, 0.0047, 0.9374], ["O", 0.1635, 0.1638, 0.9152], ["Sc", 0.5975, 0.0391, 0.7186], ["Sc", 0.3454, 0.3478, 0.935], ["Sc", 0.9197, 0.1258, 0.7158], ["O", 0.5007, 0.4915, 0.9638], ["O", 0.7314, 0.9462, 0.7296], ["O", 0.3325, 0.0002, 0.9155], ["O", 0.655, 0.8093, 0.7869]]}, "structure_after_r2scan": {"lattice_angstrom": [[9.228, 5.328, 0.0], [-9.228, 5.328, 0.0], [0.0, 0.0, 46.35]], "sites_fractional": [["Si", 0.0039, 0.5016, 0.5927], ["Si", 0.1668, 0.8299, 0.5915], ["Si", 0.0026, 0.0029, 0.5906], ["Si", 0.1685, 0.3351, 0.5897], ["Si", 0.3337, 0.6662, 0.5924], ["Si", 0.333, 0.1677, 0.5904], ["Si", 0.4992, 0.4993, 0.5922], ["Si", 0.6682, 0.8357, 0.5923], ["Si", 0.5008, 0.0012, 0.5915], ["Si", 0.6659, 0.3384, 0.591], ["Si", 0.8336, 0.6688, 0.5921], ["Si", 0.8347, 0.1705, 0.5915], ["C", 0.1684, 0.666, 0.5777], ["C", 0.3337, 0.9999, 0.5783], ["C", 0.1674, 0.1679, 0.5768], ["C", 0.3353, 0.5018, 0.5778], ["C", 0.5008, 0.8342, 0.5786], ["C", 0.4995, 0.3346, 0.5774], ["C", 0.6664, 0.6675, 0.5788], ["C", 0.8343, 0.0024, 0.5783], ["C", 0.6672, 0.1699, 0.5784], ["C", 0.8359, 0.5028, 0.5788], ["C", 0.0005, 0.8342, 0.5781], ["C", 0.0007, 0.3348, 0.5778], ["Si", 0.167, 0.6663, 0.5372], ["Si", 0.3334, 0.9997, 0.5372], ["Si", 0.1666, 0.1667, 0.5365], ["Si", 0.334, 0.5006, 0.5371], ["Si", 0.4998, 0.8331, 0.5374], ["Si", 0.4998, 0.3336, 0.5369], ["Si", 0.6664, 0.6666, 0.5375], ["Si", 0.8334, 0.0004, 0.5372], ["Si", 0.6667, 0.1672, 0.5372], ["Si", 0.8342, 0.5007, 0.5375], ["Si", 0.9998, 0.8331, 0.5372], ["Si", 0.9999, 0.3337, 0.537], ["C", 0.1667, 0.5, 0.5235], ["C", 0.3333, 0.8333, 0.5235], ["C", 0.1667, 1.0, 0.5235], ["C", 0.3333, 0.3333, 0.5235], ["C", 0.5, 0.6667, 0.5235], ["C", 0.5, 0.1667, 0.5235], ["C", 0.6667, 0.5, 0.5235], ["C", 0.8333, 0.8333, 0.5235], ["C", 0.6667, 1.0, 0.5235], ["C", 0.8333, 0.3333, 0.5235], ["C", 0.0, 0.6667, 0.5235], ["C", 0.0, 0.1667, 0.5235], ["Si", 0.1667, 0.5, 0.4826], ["Si", 0.3333, 0.8333, 0.4826], ["Si", 0.1667, 1.0, 0.4826], ["Si", 0.3333, 0.3333, 0.4826], ["Si", 0.5, 0.6667, 0.4826], ["Si", 0.5, 0.1667, 0.4826], ["Si", 0.6667, 0.5, 0.4826], ["Si", 0.8333, 0.8333, 0.4826], ["Si", 0.6667, 1.0, 0.4826], ["Si", 0.8333, 0.3333, 0.4826], ["Si", 0.0, 0.6667, 0.4826], ["Si", 0.0, 0.1667, 0.4826], ["C", 0.1667, 0.6667, 0.469], ["C", 0.3333, 0.0, 0.469], ["C", 0.1667, 0.1667, 0.469], ["C", 0.3333, 0.5, 0.469], ["C", 0.5, 0.8333, 0.469], ["C", 0.5, 0.3333, 0.469], ["C", 0.6667, 0.6667, 0.469], ["C", 0.8333, 0.0, 0.469], ["C", 0.6667, 0.1667, 0.469], ["C", 0.8333, 0.5, 0.469], ["C", 0.0, 0.8333, 0.469], ["C", 0.0, 0.3333, 0.469], ["Si", 0.1667, 0.6667, 0.4283], ["Si", 0.3333, 0.0, 0.4283], ["Si", 0.1667, 0.1667, 0.4283], ["Si", 0.3333, 0.5, 0.4283], ["Si", 0.5, 0.8333, 0.4283], ["Si", 0.5, 0.3333, 0.4283], ["Si", 0.6667, 0.6667, 0.4283], ["Si", 0.8333, 0.0, 0.4283], ["Si", 0.6667, 0.1667, 0.4283], ["Si", 0.8333, 0.5, 0.4283], ["Si", 0.0, 0.8333, 0.4283], ["Si", 0.0, 0.3333, 0.4283], ["C", 1.0, 0.5, 0.4148], ["C", 0.1667, 0.8333, 0.4148], ["C", 0.0, 0.0, 0.4148], ["C", 0.1667, 0.3333, 0.4148], ["C", 0.3333, 0.6667, 0.4148], ["C", 0.3333, 0.1667, 0.4148], ["C", 0.5, 0.5, 0.4148], ["C", 0.6667, 0.8333, 0.4148], ["C", 0.5, 1.0, 0.4148], ["C", 0.6667, 0.3333, 0.4148], ["C", 0.8333, 0.6667, 0.4148], ["C", 0.8333, 0.1667, 0.4148], ["Si", 1.0, 0.5, 0.374], ["Si", 0.1667, 0.8333, 0.374], ["Si", 0.0, 0.0, 0.374], ["Si", 0.1667, 0.3333, 0.374], ["Si", 0.3333, 0.6667, 0.374], ["Si", 0.3333, 0.1667, 0.374], ["Si", 0.5, 0.5, 0.374], ["Si", 0.6667, 0.8333, 0.374], ["Si", 0.5, 1.0, 0.374], ["Si", 0.6667, 0.3333, 0.374], ["Si", 0.8333, 0.6667, 0.374], ["Si", 0.8333, 0.1667, 0.374], ["C", 0.1667, 0.6667, 0.3603], ["C", 0.3333, 0.0, 0.3603], ["C", 0.1667, 0.1667, 0.3603], ["C", 0.3333, 0.5, 0.3603], ["C", 0.5, 0.8333, 0.3603], ["C", 0.5, 0.3333, 0.3603], ["C", 0.6667, 0.6667, 0.3603], ["C", 0.8333, 0.0, 0.3603], ["C", 0.6667, 0.1667, 0.3603], ["C", 0.8333, 0.5, 0.3603], ["C", 0.0, 0.8333, 0.3603], ["C", 0.0, 0.3333, 0.3603], ["H", 0.1667, 0.6667, 0.3373], ["H", 0.3333, 0.0, 0.3373], ["H", 0.1667, 0.1667, 0.3373], ["H", 0.3333, 0.5, 0.3373], ["H", 0.5, 0.8333, 0.3373], ["H", 0.5, 0.3333, 0.3373], ["H", 0.6667, 0.6667, 0.3373], ["H", 0.8333, 0.0, 0.3373], ["H", 0.6667, 0.1667, 0.3373], ["H", 0.8333, 0.5, 0.3373], ["H", 0.0, 0.8333, 0.3373], ["H", 0.0, 0.3333, 0.3373], ["Si", 0.9982, 0.4973, 0.9999], ["Si", 0.1666, 0.8316, 0.0007], ["Si", 0.9987, 0.9991, 0.0007], ["Si", 0.166, 0.3318, 0.9994], ["Si", 0.3316, 0.6647, 0.9991], ["Si", 0.3319, 0.1664, 0.9998], ["Si", 0.4994, 0.4971, 0.9989], ["Si", 0.665, 0.8308, 0.0008], ["Si", 0.4981, 0.9961, 0.9992], ["Si", 0.6669, 0.3319, 0.9986], ["Si", 0.8312, 0.6637, 0.0008], ["Si", 0.8308, 0.1646, 0.9996], ["C", 0.165, 0.6643, 0.0134], ["C", 0.3329, 0.9993, 0.013], ["C", 0.1652, 0.1659, 0.0136], ["C", 0.3328, 0.4984, 0.0126], ["C", 0.4979, 0.8303, 0.0135], ["C", 0.5003, 0.3315, 0.0128], ["C", 0.6649, 0.6639, 0.0134], ["C", 0.8325, 0.9995, 0.0136], ["C", 0.6649, 0.1647, 0.0127], ["C", 0.8326, 0.498, 0.0134], ["C", 0.9991, 0.832, 0.0134], ["C", 0.9987, 0.3311, 0.0128], ["Si", 0.1663, 0.6661, 0.0542], ["Si", 0.3336, 0.0, 0.054], ["Si", 0.1664, 0.1668, 0.0542], ["Si", 0.3334, 0.4997, 0.0538], ["Si", 0.4993, 0.8325, 0.0541], ["Si", 0.5002, 0.3329, 0.0538], ["Si", 0.6659, 0.6657, 0.0542], ["Si", 0.8333, 0.0003, 0.0543], ["Si", 0.6662, 0.1663, 0.0538], ["Si", 0.833, 0.4994, 0.0542], ["Si", 0.9998, 0.8331, 0.0544], ["Si", 0.9997, 0.3328, 0.054], ["C", 0.1667, 0.5, 0.0678], ["C", 0.3333, 0.8333, 0.0678], ["C", 0.1667, 1.0, 0.0678], ["C", 0.3333, 0.3333, 0.0678], ["C", 0.5, 0.6667, 0.0678], ["C", 0.5, 0.1667, 0.0678], ["C", 0.6667, 0.5, 0.0678], ["C", 0.8333, 0.8333, 0.0678], ["C", 0.6667, 1.0, 0.0678], ["C", 0.8333, 0.3333, 0.0678], ["C", 0.0, 0.6667, 0.0678], ["C", 0.0, 0.1667, 0.0678], ["Si", 0.1667, 0.5, 0.1086], ["Si", 0.3333, 0.8333, 0.1086], ["Si", 0.1667, 1.0, 0.1086], ["Si", 0.3333, 0.3333, 0.1086], ["Si", 0.5, 0.6667, 0.1086], ["Si", 0.5, 0.1667, 0.1086], ["Si", 0.6667, 0.5, 0.1086], ["Si", 0.8333, 0.8333, 0.1086], ["Si", 0.6667, 1.0, 0.1086], ["Si", 0.8333, 0.3333, 0.1086], ["Si", 0.0, 0.6667, 0.1086], ["Si", 0.0, 0.1667, 0.1086], ["C", 0.1667, 0.6667, 0.1223], ["C", 0.3333, 0.0, 0.1223], ["C", 0.1667, 0.1667, 0.1223], ["C", 0.3333, 0.5, 0.1223], ["C", 0.5, 0.8333, 0.1223], ["C", 0.5, 0.3333, 0.1223], ["C", 0.6667, 0.6667, 0.1223], ["C", 0.8333, 0.0, 0.1223], ["C", 0.6667, 0.1667, 0.1223], ["C", 0.8333, 0.5, 0.1223], ["C", 0.0, 0.8333, 0.1223], ["C", 0.0, 0.3333, 0.1223], ["Si", 0.1667, 0.6667, 0.163], ["Si", 0.3333, 0.0, 0.163], ["Si", 0.1667, 0.1667, 0.163], ["Si", 0.3333, 0.5, 0.163], ["Si", 0.5, 0.8333, 0.163], ["Si", 0.5, 0.3333, 0.163], ["Si", 0.6667, 0.6667, 0.163], ["Si", 0.8333, 0.0, 0.163], ["Si", 0.6667, 0.1667, 0.163], ["Si", 0.8333, 0.5, 0.163], ["Si", 0.0, 0.8333, 0.163], ["Si", 0.0, 0.3333, 0.163], ["C", 1.0, 0.5, 0.1764], ["C", 0.1667, 0.8333, 0.1764], ["C", 0.0, 0.0, 0.1764], ["C", 0.1667, 0.3333, 0.1764], ["C", 0.3333, 0.6667, 0.1764], ["C", 0.3333, 0.1667, 0.1764], ["C", 0.5, 0.5, 0.1764], ["C", 0.6667, 0.8333, 0.1764], ["C", 0.5, 1.0, 0.1764], ["C", 0.6667, 0.3333, 0.1764], ["C", 0.8333, 0.6667, 0.1764], ["C", 0.8333, 0.1667, 0.1764], ["Si", 1.0, 0.5, 0.2173], ["Si", 0.1667, 0.8333, 0.2173], ["Si", 0.0, 0.0, 0.2173], ["Si", 0.1667, 0.3333, 0.2173], ["Si", 0.3333, 0.6667, 0.2173], ["Si", 0.3333, 0.1667, 0.2173], ["Si", 0.5, 0.5, 0.2173], ["Si", 0.6667, 0.8333, 0.2173], ["Si", 0.5, 1.0, 0.2173], ["Si", 0.6667, 0.3333, 0.2173], ["Si", 0.8333, 0.6667, 0.2173], ["Si", 0.8333, 0.1667, 0.2173], ["C", 0.1667, 0.6667, 0.2309], ["C", 0.3333, 0.0, 0.2309], ["C", 0.1667, 0.1667, 0.2309], ["C", 0.3333, 0.5, 0.2309], ["C", 0.5, 0.8333, 0.2309], ["C", 0.5, 0.3333, 0.2309], ["C", 0.6667, 0.6667, 0.2309], ["C", 0.8333, 0.0, 0.2309], ["C", 0.6667, 0.1667, 0.2309], ["C", 0.8333, 0.5, 0.2309], ["C", 0.0, 0.8333, 0.2309], ["C", 0.0, 0.3333, 0.2309], ["H", 0.1667, 0.6667, 0.254], ["H", 0.3333, 0.0, 0.254], ["H", 0.1667, 0.1667, 0.254], ["H", 0.3333, 0.5, 0.254], ["H", 0.5, 0.8333, 0.254], ["H", 0.5, 0.3333, 0.254], ["H", 0.6667, 0.6667, 0.254], ["H", 0.8333, 0.0, 0.254], ["H", 0.6667, 0.1667, 0.254], ["H", 0.8333, 0.5, 0.254], ["H", 0.0, 0.8333, 0.254], ["H", 0.0, 0.3333, 0.254], ["O", 0.1606, 0.8218, 0.6264], ["Sc", 0.1611, 0.1813, 0.7624], ["O", 0.82, 0.9922, 0.9153], ["O", 0.6853, 0.6615, 0.9137], ["O", 0.8275, 0.1623, 0.9633], ["O", 0.8208, 0.2319, 0.725], ["Mg", 0.0345, 0.7123, 0.7604], ["O", 0.3141, 0.4849, 0.9093], ["O", 0.8484, 0.5039, 0.9142], ["O", 0.9973, 0.9976, 0.9646], ["Mg", 0.8062, 0.7468, 0.8777], ["O", 0.5253, 0.1569, 0.742], ["Mg", 0.8808, 0.2342, 0.8718], ["O", 0.3443, 0.1397, 0.8637], ["O", 0.193, 0.8069, 0.7894], ["Mg", 0.3108, 0.7353, 0.713], ["Mg", 0.4969, 0.8304, 0.6473], ["O", 0.6721, 0.842, 0.6278], ["Mg", 0.1692, 0.5006, 0.9391], ["Sc", 0.8436, 0.8966, 0.7667], ["Sc", 0.3436, 0.8256, 0.9347], ["O", 0.3213, 0.1659, 0.6258], ["O", 0.444, 0.0485, 0.8073], ["O", 0.4959, 0.85, 0.6897], ["O", 0.9281, 0.7836, 0.783], ["O", 0.0173, 0.5072, 0.6279], ["O", 0.1706, 0.3357, 0.6253], ["O", 0.9057, 0.5202, 0.7429], ["O", 0.4239, 0.7427, 0.813], ["Mg", 0.3575, 0.1564, 0.8238], ["Sc", 0.6257, 0.828, 0.8269], ["O", 0.1659, 0.8307, 0.9647], ["O", 0.0097, 0.0113, 0.6266], ["O", 0.9937, 0.8306, 0.9161], ["Sc", 0.9915, 0.7764, 0.8255], ["Sc", 0.3588, 0.974, 0.7635], ["Sc", 0.0072, 0.6015, 0.8769], ["Mg", 0.6564, 0.9824, 0.9427], ["Mg", 0.6631, 0.4921, 0.9371], ["O", 0.8297, 0.4892, 0.6763], ["O", 0.318, 0.1668, 0.9646], ["O", 0.1995, 0.8513, 0.7314], ["Mg", 0.7254, 0.3258, 0.7523], ["O", 0.4973, 0.9834, 0.9641], ["Sc", 0.9435, 0.461, 0.7055], ["O", 0.3191, 0.6626, 0.9639], ["O", 0.2149, 0.1666, 0.8025], ["O", 0.6891, 0.6944, 0.6794], ["Mg", 0.5879, 0.7451, 0.7077], ["Mg", 0.0044, 0.1828, 0.6469], ["O", 0.8314, 0.6717, 0.6281], ["Mg", 0.6649, 0.957, 0.8849], ["Sc", 0.998, 0.6626, 0.9392], ["Sc", 0.3099, 0.8333, 0.8231], ["O", 0.7016, 0.0392, 0.8435], ["O", 0.3251, 0.2586, 0.7354], ["Mg", 0.0016, 0.6579, 0.6517], ["Mg", 0.1777, 0.5094, 0.6517], ["O", 0.8971, 0.0442, 0.6769], ["O", 0.6819, 0.3409, 0.9633], ["Mg", 0.0284, 0.1099, 0.8241], ["Sc", 0.994, 0.1593, 0.9362], ["O", 0.4582, 0.8804, 0.7491], ["Mg", 0.1748, 0.9868, 0.6457], ["Sc", 0.8365, 0.8514, 0.6551], ["Sc", 0.8159, 0.3217, 0.933], ["Sc", 0.6693, 0.5168, 0.6583], ["Mg", 0.4686, 0.7233, 0.7694], ["O", 0.9384, 0.0951, 0.7857], ["O", 0.0923, 0.3057, 0.7431], ["O", 0.4914, 0.3869, 0.682], ["Sc", 0.4808, 0.1626, 0.8958], ["O", 0.1545, 0.6591, 0.9149], ["O", 0.8315, 0.6632, 0.9649], ["O", 0.4033, 0.6146, 0.7309], ["O", 0.6589, 0.3428, 0.6267], ["Sc", 0.6645, 0.186, 0.6474], ["O", 0.6743, 0.837, 0.9657], ["Mg", 0.1516, 0.3944, 0.8816], ["O", 0.6898, 0.1669, 0.9], ["O", 0.3378, 0.6639, 0.628], ["Sc", 0.1134, 0.9405, 0.7063], ["O", 0.1638, 0.3305, 0.9634], ["O", 0.5029, 0.3334, 0.9144], ["O", 0.138, 0.5985, 0.6881], ["O", 0.4946, 0.4852, 0.6278], ["O", 0.8361, 0.1794, 0.6275], ["O", 0.0105, 0.833, 0.6726], ["O", 0.6327, 0.7655, 0.8659], ["O", 0.8614, 0.6331, 0.8536], ["Sc", 0.331, 0.3229, 0.6527], ["Sc", 0.8171, 0.8215, 0.9387], ["Mg", 0.5073, 0.6588, 0.9021], ["Sc", 0.4426, 0.2163, 0.7057], ["O", 0.5108, 0.8429, 0.9125], ["O", 0.5128, 0.0051, 0.6273], ["O", 0.2625, 0.0974, 0.6821], ["O", 0.0227, 0.0097, 0.7358], ["O", 0.7774, 0.2743, 0.7876], ["Mg", 0.1354, 0.0816, 0.8753], ["Mg", 0.2763, 0.4085, 0.7183], ["Mg", 0.9275, 0.2608, 0.7688], ["O", 0.9971, 0.4935, 0.964], ["O", 0.1499, 0.7672, 0.8496], ["O", 0.9976, 0.3239, 0.9151], ["O", 0.9832, 0.932, 0.8468], ["O", 0.5826, 0.1517, 0.6861], ["O", 0.1842, 0.3491, 0.6785], ["Mg", 0.6535, 0.1332, 0.8131], ["O", 0.0563, 0.2085, 0.8611], ["O", 0.0105, 0.4379, 0.862], ["Sc", 0.1759, 0.9989, 0.9383], ["O", 0.1641, 0.157, 0.9157], ["Sc", 0.6043, 0.0324, 0.7185], ["Sc", 0.3459, 0.3414, 0.9356], ["Sc", 0.9252, 0.1147, 0.7157], ["O", 0.5007, 0.4882, 0.9636], ["O", 0.737, 0.9358, 0.7297], ["O", 0.3305, 0.9915, 0.916], ["O", 0.6589, 0.7853, 0.7868]]}, "definitions": "The barrier for holes is the channel's valence edge less the insulator's, and that for electrons is the insulator's conduction edge less the channel's. By our own rule, the glass's valence edge passes over one filled level for every 20 anions, which in oxides usually puts it 0.2 to 0.7 eV under the highest, and with nitrogen can put it further. Its conduction edge passes over up to as many empty levels that are spread over fewer than ten atoms.", "run_times": ["r²SCAN and HSE06 on the channel's crystal (8 atoms): 8 s on 16 vCPUs (Intel Xeon).", "melt, quench and vibrations of the glass with PET-MAD, 6 runs (117 atoms): 1,901 to 2,045 s each on 4 vCPUs (AMD EPYC).", "r²SCAN relaxation of the glass in the DFT code, 6 runs (117 atoms): 92 to 457 s each on 16 vCPUs (AMD EPYC, Intel Xeon).", "levels of the glass in the DFT code, once with HSE06 and twice with dielectric-dependent PBE0, 6 runs (117 atoms): 309 to 605 s each on 16 vCPUs (AMD EPYC, Intel Xeon).", "melt and quench of the insulator on the channel with PET-MAD, 10 runs (288 atoms): 1,220 to 2,086 s each on 16 vCPUs (AMD EPYC, Intel Xeon).", "r²SCAN relaxation of the stack in the DFT code, 10 runs (384 atoms): 201 to 552 s each on 16 vCPUs (Intel Xeon)."]}